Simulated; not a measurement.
{"formula": "SrSe4Br6", "space_group": "P-1", "property": "band gap", "method": {"name": "HSE06, without phonons or spin–orbit coupling, but for the values that name the coupling", "program": "dft", "known_error": "In our tests on 150 semiconductors to which it gave 1 to 4 eV, HSE06 missed the measured gap by 0.3 eV on average, and was up to about 1 eV too narrow in ionic ones."}, "notes": ["HSE06's band edges were sought on its k-mesh, at points where the ground state's bands lie at or near their edges, and where its own levels pointed to a narrower gap. So a place that symmetry doesn't fix is usually taken from those bands, and is only rough.", "Coordinates of k are in the reciprocal axes of the conventional cell."], "caution": "The crystal's structure or ground state is in some doubt; see the notes after the results.", "values": {"band_gap_eV": 2.39, "gap_type": "indirect", "valence_top_at": "near k = (0.1, 0.14, 0.23)", "conduction_bottom_at": "near k = (0.33, −0.11, 0.42)", "least_direct_gap_eV": 2.48, "least_direct_gap_at": "near k = (0.31, −0.14, 0.53)", "band_gap_with_spin_orbit_eV": 2.37}, "structure": {"cell": {"a": 6.532, "b": 7.233, "c": 8.259, "alpha": 80.35, "beta": 63.31, "gamma": 86.07}, "sites": [["Sr", "1a", 0, 0, 0], ["Se", "2i", 0.0944, 0.5468, 0.6539], ["Se", "2i", 0.2251, 0.6182, 0.3144], ["Br", "2i", 0.1156, 0.1456, 0.278], ["Br", "2i", 0.2923, 0.6627, 0.9518], ["Br", "2i", 0.3697, 0.2292, 0.6374]], "relaxed_in": "r²SCAN+rVV10", "starting_structure": "a calculated one from the Alexandria database"}, "ground_state": {"method": "r²SCAN+rVV10", "program": "dft", "energy_above_hull_meV_per_atom": 60, "band_gap_eV": 1.75, "magnetic_order": "none"}, "notes_on_the_results": {"notes": ["The gap with spin–orbit coupling is HSE06's, less the 0.02 eV that the coupling takes from the gap in r²SCAN on this structure.", "The remaining notes are on the crystal's structure and ground state.", "The crystal's relaxation moved far from the starting structure."]}, "run_times": {"this_property": ["HSE06 single point with band energies (11 atoms, 36 k-points, bands at 10 k-points): 30 s on 16 vCPUs (Intel Xeon).", "r²SCAN single point (11 atoms, 36 k-points): 14 s on 4 vCPUs (Intel Xeon).", "r²SCAN single point (11 atoms, 120 k-points): 9 s on 16 vCPUs (Intel Xeon).", "r²SCAN single point with band energies, 3 runs (11 atoms, 36 k-points): from 6 s (bands at 141 k-points) to 7 s (bands at 45 k-points) on 16 vCPUs, summing to 20 s.", "r²SCAN+SOC single point with band energies (11 atoms, 36 k-points, with a search for the band edges over many further k-points): 17 s on 16 vCPUs (Intel Xeon).", "Together these used 21 vCPU-minutes.", "Of these, the runs added for a study of the band edges with spin–orbit coupling (methods run: r²SCAN, r²SCAN+SOC) used 13 vCPU-minutes.", "A calculation may also rest on runs that weren't added for it."]}}